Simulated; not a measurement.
{"title": "Si₂H₆(g) → Si₂H₅* + H*, at neighbouring atoms of two dimers in one row (bare Ge and bare Ge) on Si(001)-2×1", "sort": "dissociative adsorption", "process": "epitaxy on Si from the vapour, or its doping, pretreatment or contamination", "equation": "Si₂H₆(g) → Si₂H₅* + H*", "surface": "Si(001)-2×1: rows of dimers, eight to a cell. It is clean. The site is neighbouring atoms of two dimers in one row (Ge and Ge), which are bare. In the equation, * marks a group on the surface.", "molecules": ["disilane"], "series": [{"series": "dissociative adsorption, as the site's atoms change (reaction: Si₂H₆(g) → Si₂H₅* + H*; crystal: Si; face: (001)-2×1; cover of the other sites: none; site: neighbouring atoms of two dimers in one row)", "what_changes": "the site's atoms", "here": "at neighbouring atoms of two dimers in one row (bare Ge and bare Ge)"}, {"series": "dissociative adsorption, as the reaction changes (crystal: Si; face: (001)-2×1; cover of the other sites: none; at neighbouring atoms of two dimers in one row (bare Ge and bare Ge))", "what_changes": "the reaction", "here": "Si₂H₆(g) → Si₂H₅* + H*"}, {"series": "dissociative adsorption, as the site changes (reaction: Si₂H₆(g) → Si₂H₅* + H*; crystal: Si; face: (001)-2×1; cover of the other sites: none; site's atoms: Ge and Ge)", "what_changes": "the site", "here": "at neighbouring atoms of two dimers in one row (bare Ge and bare Ge)"}], "method": {"slab": "The slab has 7 atomic layers, and was built at the bulk's r²SCAN+rVV10 lattice constants. Its lowest two layers are held, as is the underside's ending of H. The top's reconstruction and cover were chosen, and weren't tested against others. For this record DFT relaxed all but the 64 held atoms of the slab's 144 (Ge₂Si₁₁₀H₃₂), in a periodic cell of 15.37 by 15.37 Å at 90° (2.36 nm²) that is 27.5 Å high.", "dft": "Plane-wave PAW DFT in our DFT code, with a cutoff of 510 eV (around which the plane waves fade out), the single k-point (0.25, 0.25), Gaussian smearing of 0.02 eV and a dipole correction. Each gas is one molecule in a box, at the same cutoff. Structures were converged on r²SCAN+rVV10's own forces, to 0.03 eV/Å unless a doubt says otherwise, by our optimiser, in which a learned potential only chooses the next point. Each energy is then a single point with a search for lower electronic states, magnetic ones included. The values in HSE06-D3(BJ), rev-vdW-DF2 and RPBE are such single points on r²SCAN+rVV10's structures, and not those methods' own minima or saddles. RPBE has no dispersion term, so can put a state that dispersion binds, as it does a large adsorbed molecule, far too high.", "search": "Paths were searched with the potential PET-MAD (PET-MAD-S 1.6, learned from r²SCAN without spin), with D3(BJ) added. From 2 choices of reacting atoms it relaxed 112 poses with the bonds half made, tried to climb from 17 of them to saddles, and drove the bonds from 10 other starts, and found 7 paths, repeats included. 4 of the lowest paths were then tried in DFT. The record gives one that runs downhill from the gas if there is one, and otherwise the lowest, preferring those without side reactions. Each saddle has a negative curvature in DFT, and was followed down on both sides. A lower path, or another reaction altogether, may exist. Any barrier between the gas and the path's start wasn't searched for in DFT.", "zero_point_terms": "They are harmonic, from the vibrations of 15 atoms at and around the reacting bonds, with all the others held. Each is for r²SCAN+rVV10's own states, and needn't suit a method whose value is between others.", "warnings": "The optimiser's points go through the program's interface for dynamics, which can warn of a trajectory's energy whenever the search jumps to an unrelated structure. A real change of electronic state at a given structure shows against its single point, and is then listed as a doubt."}, "known_errors": ["This sort of step missed our check against measurements. Against 3 measured activation energies of hydrides' and HCl's sticking on Si(001) and Ge(001), with zero-point terms added and the lowest of our mechanisms for each, r²SCAN+rVV10 was off by 0.33 eV on average (98% of their mean size), and too low in each. On the same structures the error was 0.26 eV (77%) in HSE06-D3(BJ), 0.21 eV (62%) in rev-vdW-DF2, 0.19 eV (57%) in RPBE. An apparent activation energy of sticking is only a rough measure of the saddle's energy from the gas.", "In 94 random steps of this kind, a second search with two to four times the tries found a path more than 0.1 eV lower, or one with no barrier, in 6, where barriers averaged 1.0 eV. Six slower ones hadn't ended, and neither search can find a mechanism that wasn't among its routes.", "On our structures, mostly of non-metals, VASP's single points repeated 133 of r²SCAN+rVV10's barriers to 0.008 eV on average (1% of their mean size), and 159 reaction energies to 0.012 eV (1%). A finer k-mesh moved such values by under 0.01 eV on average (under 1%), and by 0.17 eV at most.", "Energies are electronic ones, extrapolated to no smearing, with no zero-point, thermal or entropy terms and no spin–orbit coupling. They hold for this slab and coverage, and the slab's size wasn't varied for this case."], "doubts": ["Some of these results are doubtful; see the notes after them."], "reacting_bonds": {"site_and_mechanism": "Si₂H₅ goes to a surface Ge atom and H to the other", "bonds_to_form": ["Si146–Ge15", "H147–Ge11"], "bonds_to_break": ["Si146–H147"]}, "outcome": "One saddle was found on the path.", "values": [{"quantity": "barrier", "definition": "The energy of the saddle less that of the path's start.", "eV": {"r²SCAN+rVV10": 0.54, "HSE06-D3(BJ)": 0.64, "rev-vdW-DF2": 0.55, "RPBE": 0.59}, "agreement": "The slab's 3 methods with dispersion span 0.10 eV, or 19% of r²SCAN+rVV10's value.", "zero_point_term_to_add_eV": {"r²SCAN+rVV10": -0.08}}, {"quantity": "saddle's energy from the gas", "definition": "The energy of the saddle less that of the reactants apart. It's negative where the saddle lies below the gas's level.", "eV": {"r²SCAN+rVV10": -0.08, "HSE06-D3(BJ)": -0.17, "rev-vdW-DF2": -0.02, "RPBE": 0.75}, "agreement": "The slab's 3 methods with dispersion agree on the sign, and span 0.15 eV. RPBE, without dispersion, has the opposite sign to r²SCAN+rVV10.", "zero_point_term_to_add_eV": {"r²SCAN+rVV10": -0.06}}, {"quantity": "reverse barrier", "definition": "The energy of the saddle less that of the path's end.", "eV": {"r²SCAN+rVV10": 1.71, "HSE06-D3(BJ)": 1.74, "rev-vdW-DF2": 1.27, "RPBE": 1.33}, "agreement": "The slab's 3 methods with dispersion span 0.47 eV, or 27% of r²SCAN+rVV10's value.", "zero_point_term_to_add_eV": {"r²SCAN+rVV10": -0.08}}, {"quantity": "largest rise", "definition": "Each method's own largest rise from one state to a later one, between the reactants and the products, among the states that it calculated. In r²SCAN+rVV10 it's from the path's start to the saddle.", "eV": {"r²SCAN+rVV10": 0.54, "HSE06-D3(BJ)": 0.64, "rev-vdW-DF2": 0.55, "RPBE": 0.75}, "agreement": "The slab's 3 methods with dispersion span 0.10 eV, or 19% of r²SCAN+rVV10's value.", "zero_point_term_to_add_eV": {"r²SCAN+rVV10": -0.08}}, {"quantity": "adsorption energy", "definition": "The energy of the path's start less that of the reactants apart. It's negative where the gas binds, before it reacts. Only places near the reacting sites were searched.", "eV": {"r²SCAN+rVV10": -0.62, "HSE06-D3(BJ)": -0.81, "rev-vdW-DF2": -0.58, "RPBE": 0.16}, "agreement": "The slab's 3 methods with dispersion agree on the sign, and span 0.23 eV, or 37% of r²SCAN+rVV10's value. RPBE, without dispersion, has the opposite sign to r²SCAN+rVV10.", "zero_point_term_to_add_eV": {"r²SCAN+rVV10": 0.02}}, {"quantity": "reaction energy", "definition": "The energy of the path's end less that of the reactants apart. It's negative where the step releases energy. The product is the minimum in which this path ends, relaxed again from a start with unpaired spins, and may not be the lowest.", "eV": {"r²SCAN+rVV10": -1.79, "HSE06-D3(BJ)": -1.9, "rev-vdW-DF2": -1.29, "RPBE": -0.58}, "agreement": "The slab's 3 methods with dispersion agree on the sign, and span 0.61 eV, or 34% of r²SCAN+rVV10's value. RPBE, without dispersion, has the same sign as r²SCAN+rVV10.", "zero_point_term_to_add_eV": {"r²SCAN+rVV10": 0.02}}], "rate_constants": {"about": "log₁₀ of rates in s⁻¹ over one saddle at one site, by harmonic transition-state theory. Each takes its method's energies, and r²SCAN+rVV10's quantum vibrations of the atoms that the zero-point terms cover, with those under 50 cm⁻¹ raised to that. The spread is that of the methods with dispersion. It isn't the whole error, since tunnelling, other paths, anharmonic motion and the other atoms' entropy are left out. None is given where a barrier is too low for the theory, or from a molecule that the method binds by under 3kT. They haven't been checked against measurements, and aren't rates of growth or etching.", "tables": [{"of": "From the gas over the saddle. It's for a free site and an ideal gas at 1 Torr, and holds while adsorbed molecules mostly desorb again. None is given where they would mostly fill the site.", "rates": [{"celsius": 400, "log10_per_second": {"r²SCAN+rVV10": 1.9, "HSE06-D3(BJ)": 2.6, "rev-vdW-DF2": 1.5, "RPBE": -4.3}, "spread_in_decades": 1.1}, {"celsius": 600, "log10_per_second": {"r²SCAN+rVV10": 1.8, "HSE06-D3(BJ)": 2.4, "rev-vdW-DF2": 1.5, "RPBE": -2.9}, "spread_in_decades": 0.9}, {"celsius": 800, "log10_per_second": {"r²SCAN+rVV10": 1.9, "HSE06-D3(BJ)": 2.3, "rev-vdW-DF2": 1.6, "RPBE": -2.0}, "spread_in_decades": 0.7}, {"celsius": 1000, "log10_per_second": {"r²SCAN+rVV10": 1.9, "HSE06-D3(BJ)": 2.3, "rev-vdW-DF2": 1.7, "RPBE": -1.4}, "spread_in_decades": 0.6}]}, {"of": "From the path's start over the saddle. The molecule can desorb instead, so this doesn't rank gases by how readily they react.", "rates": [{"celsius": 400, "log10_per_second": {"r²SCAN+rVV10": 8.3, "HSE06-D3(BJ)": 7.6, "rev-vdW-DF2": 8.2, "RPBE": null}, "spread_in_decades": 0.7}, {"celsius": 600, "log10_per_second": {"r²SCAN+rVV10": 9.1, "HSE06-D3(BJ)": 8.6, "rev-vdW-DF2": 9.1, "RPBE": null}, "spread_in_decades": 0.5}, {"celsius": 800, "log10_per_second": {"r²SCAN+rVV10": 9.6, "HSE06-D3(BJ)": 9.2, "rev-vdW-DF2": 9.6, "RPBE": null}, "spread_in_decades": 0.4}, {"celsius": 1000, "log10_per_second": {"r²SCAN+rVV10": 10.0, "HSE06-D3(BJ)": 9.6, "rev-vdW-DF2": 10.0, "RPBE": null}, "spread_in_decades": 0.4}]}, {"of": "Backwards from the path's end over the saddle.", "rates": [{"celsius": 400, "log10_per_second": {"r²SCAN+rVV10": 0.5, "HSE06-D3(BJ)": 0.3, "rev-vdW-DF2": 3.8, "RPBE": 3.3}, "spread_in_decades": 3.5}, {"celsius": 600, "log10_per_second": {"r²SCAN+rVV10": 3.3, "HSE06-D3(BJ)": 3.2, "rev-vdW-DF2": 5.9, "RPBE": 5.5}, "spread_in_decades": 2.7}, {"celsius": 800, "log10_per_second": {"r²SCAN+rVV10": 5.1, "HSE06-D3(BJ)": 5.0, "rev-vdW-DF2": 7.2, "RPBE": 6.9}, "spread_in_decades": 2.2}, {"celsius": 1000, "log10_per_second": {"r²SCAN+rVV10": 6.4, "HSE06-D3(BJ)": 6.3, "rev-vdW-DF2": 8.1, "RPBE": 7.9}, "spread_in_decades": 1.8}]}]}, "notes": ["HSE06-D3(BJ)'s values are less sure, since the program warned of the surface before the step, the path's start, the saddle and the path's end (dispersion reference change)."], "states": {"about": "All of these are r²SCAN+rVV10's, unless a key names another method. An atom's number is its place in the cell, and a bonded neighbour is any atom within about 1.3 times the sum of the covalent radii, which at a saddle can be a mere contact. Energies count from the surface before the step, with any arriving gas far away. An imaginary wavenumber is from DFT's curvature along a direction that the optimiser's model gave, so its size is a lower limit. Stiff vibrations are the harmonic ones above 1300 cm⁻¹, of the atoms around the reacting bonds alone. Bader's charges are left out where their basins were doubtful, and on a slab with covalent bonds between like atoms, where their signs can mislead. Löwdin's are on another scale, and are too positive by the electrons that their orbitals miss, as their mean shows. Atoms' moments are Hirshfeld's. A slab's gap and edges are those of the whole thin slab at its k-points, surface states and underside included, so they aren't the material's own. Those points omit Γ, so they can overstate even the slab's gap, and serve only to compare states. Where a molecule has no bound empty level, its LUMO is a state of its box. The dipole is the whole cell's, and is positive where its positive end is on top.", "in_order": [{"state": "the surface before the step", "is": "a minimum", "bonded_neighbours_Å": {"Ge11": "Si27 2.38, Si23 2.38, Si12 2.41", "Ge15": "Si16 2.45, Si27 2.46, Si31 2.46"}, "loewdin_charges_e": {"Ge11": 0.17, "Ge15": -0.16, "mean of all atoms": 0.04}, "gap_eV": {"r²SCAN+rVV10": 0.61, "HSE06-D3(BJ)": 0.99}, "band_edges_from_the_vacuum_eV": {"r²SCAN+rVV10": {"highest_filled": -5.33, "lowest_empty": -4.73}, "HSE06-D3(BJ)": {"highest_filled": -5.49, "lowest_empty": -4.51}}, "dipole_e_Å": -0.3}, {"state": "the arriving gas", "is": "a molecule of Si₂H₆", "lengths_Å": {"Si146–H147": 1.48}, "stiff_vibrations_per_cm": [2209, 2214, 2215, 2216, 2224, 2225], "bonded_neighbours_Å": {"Si146": "H149 1.48, H148 1.48, H147 1.48, Si145 2.34", "H147": "Si146 1.48"}, "loewdin_charges_e": {"Si146": 0.4, "H147": -0.07, "mean of all atoms": 0.05}, "homo_lumo_gap_eV": {"r²SCAN+rVV10": 7.19, "HSE06-D3(BJ)": 7.45}}, {"state": "the path's start", "is": "a minimum", "energy_eV": -0.62, "lengths_Å": {"Si146–Ge15": 3.82, "H147–Ge11": 3.33, "Si146–H147": 1.48}, "stiff_vibrations_per_cm": [1842, 2210, 2220, 2226, 2231, 2249], "bonded_neighbours_Å": {"Ge11": "Si27 2.38, Si23 2.38, Si12 2.41", "Ge15": "Si16 2.44, Si27 2.45, Si31 2.46", "Si146": "H149 1.48, H147 1.48, H148 1.48, Si145 2.34", "H147": "Si146 1.48"}, "loewdin_charges_e": {"Ge11": 0.15, "Ge15": -0.22, "Si146": 0.4, "H147": -0.07, "mean of all atoms": 0.04}, "gap_eV": {"r²SCAN+rVV10": 0.64, "HSE06-D3(BJ)": 1.02}, "dipole_e_Å": 0.07, "other_bonds_since_the_reactants": "Si14–H150 formed"}, {"state": "the saddle", "is": "a saddle", "energy_eV": -0.08, "lengths_Å": {"Si146–Ge15": 2.81, "H147–Ge11": 1.9, "Si146–H147": 1.68}, "angles_deg": {"H147–Si146–Ge15": 74, "Si146–H147–Ge11": 168}, "imaginary_wavenumber_per_cm": 202, "stiff_vibrations_per_cm": [1777, 2112, 2191, 2196, 2216], "bonded_neighbours_Å": {"Ge11": "H147 1.90, Si27 2.37, Si23 2.43, Si12 2.50", "Ge15": "Si27 2.38, Si31 2.43, Si16 2.45, Si146 2.81", "Si146": "H148 1.49, H149 1.50, H147 1.68, Si145 2.38, Ge15 2.81", "H147": "Si146 1.68, Ge11 1.90"}, "loewdin_charges_e": {"Ge11": 0.11, "Ge15": -0.15, "Si146": 0.36, "H147": -0.09, "mean of all atoms": 0.04}, "gap_eV": {"r²SCAN+rVV10": 0.63, "HSE06-D3(BJ)": 1.0}, "dipole_e_Å": -0.1, "other_bonds_since_the_reactants": "Si14–H150 formed"}, {"state": "the path's end", "is": "a minimum", "energy_eV": -1.79, "lengths_Å": {"Si146–Ge15": 2.38, "H147–Ge11": 1.53, "Si146–H147": 3.88}, "stiff_vibrations_per_cm": [1803, 2069, 2177, 2204, 2207, 2226], "bonded_neighbours_Å": {"Ge11": "H147 1.53, Si27 2.39, Si23 2.39, Si12 2.45", "Ge15": "Si146 2.38, Si31 2.39, Si27 2.40, Si16 2.46", "Si146": "H149 1.49, H148 1.49, Si145 2.36, Ge15 2.38", "H147": "Ge11 1.53"}, "loewdin_charges_e": {"Ge11": 0.03, "Ge15": -0.08, "Si146": 0.29, "H147": -0.01, "mean of all atoms": 0.04}, "moments_muB": {"cell": 0.0, "Si16": -0.57, "Si12": 0.56}, "gap_eV": {"r²SCAN+rVV10": 0.69, "HSE06-D3(BJ)": 1.06}, "dipole_e_Å": 0.03}]}, "structures": {"about": "Positions in Å of the reacting groups and the atoms that hold them, with the vacuum along +z. The slab is periodic in its plane, so two bonded atoms may be printed a cell apart. The minima and saddles are r²SCAN+rVV10's.", "the path's start": "Ge11 8.65 7.69 14.60; Si12 10.96 7.69 15.28; Si14 2.91 11.53 14.69; Ge15 8.30 11.54 15.38; Si16 10.60 11.52 14.54; Si23 7.78 5.62 13.79; Si27 7.79 9.75 13.78; Si31 7.78 13.35 13.81; Si145 4.78 11.77 17.18; Si146 5.84 9.74 17.67; H147 6.21 9.03 16.42; H148 7.05 10.04 18.47; H149 4.89 8.92 18.46; H150 3.50 11.42 16.37; H151 4.22 12.46 18.37; H152 5.53 12.73 16.34", "the saddle": "Ge11 8.51 7.80 14.83; Si12 10.95 7.73 15.35; Si14 2.99 11.51 14.67; Ge15 8.26 11.41 15.12; Si16 10.64 11.49 14.55; Si23 7.76 5.71 13.86; Si27 7.80 9.67 13.55; Si31 7.74 13.39 13.81; Si145 5.25 11.59 17.12; Si146 7.02 10.00 17.20; H147 7.74 8.83 16.23; H148 7.92 10.51 18.26; H149 6.25 8.88 17.85; H150 4.08 11.17 16.18; H151 4.57 11.73 18.43; H152 5.65 12.93 16.61", "the path's end": "Ge11 8.34 7.66 15.01; Si12 10.79 7.69 14.96; Si14 2.98 11.53 14.66; Ge15 8.35 11.54 15.03; Si16 10.81 11.55 14.96; Si23 7.80 5.67 13.79; Si27 7.77 9.60 13.74; Si31 7.77 13.46 13.73; Si145 4.99 12.00 17.23; Si146 7.28 11.46 17.15; H147 7.82 7.67 16.45; H148 7.87 12.46 18.08; H149 7.45 10.11 17.75; H150 4.14 11.27 16.15; H151 4.36 11.59 18.51; H152 4.76 13.44 16.98"}, "notes_on_the_results": {"doubts": ["A further relaxation, which began with an unpaired electron on each lone dangling bond, lowered the path's end by 0.20 eV in r²SCAN+rVV10, and the values use that form. The way to it wasn't calculated, and any other state with two such bonds may be too high by about as much."]}, "run_times": ["relaxations with the learned potential PET-MAD and D3(BJ) (144 atoms): 35 s on 8 vCPUs (Intel Xeon).", "r²SCAN+rVV10 relaxation in our DFT code, with the learned potential PET-MAD choosing the steps, 8 runs (144 to 154 atoms): 87 to 318 s each on 16 vCPUs (AMD EPYC, Intel Xeon).", "r²SCAN+rVV10 single point in our DFT code, with a search for lower electronic states, 10 runs (144 to 152 atoms): 112 to 352 s each on 16 vCPUs (AMD EPYC).", "search for the step's paths with the learned potential PET-MAD and D3(BJ) (152 atoms): 3,117 s on 16 vCPUs (AMD EPYC).", "r²SCAN+rVV10 relaxation of a molecule in our DFT code, with the learned potential PET-MAD choosing the steps (8 atoms): 16 s on 8 vCPUs (AMD EPYC).", "r²SCAN+rVV10 single point of a molecule in our DFT code, with a search for lower electronic states (8 atoms): 25 s on 8 vCPUs (AMD EPYC).", "r²SCAN+rVV10 search for saddles and their ends in our DFT code, with the learned potential PET-MAD choosing the steps (152 atoms): 1,273 s on 16 vCPUs (AMD EPYC).", "rev-vdW-DF2 single point of a molecule in our DFT code, with a search for lower electronic states (8 atoms): 11 s on 8 vCPUs (AMD EPYC).", "RPBE single point of a molecule in our DFT code, with a search for lower electronic states (8 atoms): 6 s on 8 vCPUs (AMD EPYC).", "HSE06-D3(BJ) single point of a molecule in our DFT code, with a search for lower electronic states (8 atoms): 13 s on 8 vCPUs (AMD EPYC).", "rev-vdW-DF2 single point in our DFT code, with a search for lower electronic states (144 atoms): 62 s on 16 vCPUs (AMD EPYC).", "RPBE single point in our DFT code, with a search for lower electronic states (144 atoms): 46 s on 16 vCPUs (AMD EPYC).", "HSE06-D3(BJ) single point in our DFT code, with a search for lower electronic states (144 atoms): 23 s on one H200.", "rev-vdW-DF2 single points on 3 structures in our DFT code, with a search for lower electronic states (152 atoms): 576 s on 16 vCPUs (Intel Xeon).", "RPBE single points on 3 structures in our DFT code, with a search for lower electronic states (152 atoms): 390 s on 16 vCPUs (Intel Xeon).", "HSE06-D3(BJ) single points on 3 structures in our DFT code, with a search for lower electronic states (152 atoms): 1,704 s on 16 vCPUs (AMD EPYC).", "r²SCAN+rVV10 force constants by finite differences in our DFT code, 4 runs (144 to 152 atoms): 535 to 10,880 s each on 16 vCPUs (AMD EPYC, Intel Xeon).", "r²SCAN+rVV10 force constants by finite differences in our DFT code (8 atoms): 80 s on 8 vCPUs (AMD EPYC)."]}